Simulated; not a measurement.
{"formula": "Sr4TeSe3", "space_group": "P2/c", "property": "effective masses", "method": {"name": "r²SCAN+rVV10 without spin–orbit coupling or phonons, as the bare bands' conductivity masses, averaged over each edge's carriers at 300 K", "program": "The DFT code and BoltzTraP2 26.3.1", "known_error": "In our tests against HSE06 with spin–orbit coupling, r²SCAN's mean masses were 8% off for the electrons of 12 semiconductors and 13% off for the holes of nine, which were mostly too light."}, "notes": ["A carrier's mass is the harmonic mean over directions.", "The distance to the next band is the least at one k-point, among the states within 0.1 eV of the edge.", "Spin–orbit coupling on its heavy atoms can change the masses markedly.", "The remaining notes are on the crystal's structure and ground state.", "The gap in r²SCAN+rVV10 is typically 20 to 30% too narrow, by our tests.", "With spin–orbit coupling a gap in r²SCAN+rVV10 is usually too narrow, so it needn't be nearer the real one than the gap without."], "structure": {"cell": {"a": 7.779, "b": 8.989, "c": 7.776, "beta": 109.5}, "sites": [["Sr", "4g", 0.2522, 0.1184, 0.0073], ["Sr", "4g", 0.2626, 0.3679, 0.4981], ["Te", "2e", 0, 0.6256, 0.25], ["Se", "2e", 0, 0.1233, 0.25], ["Se", "2f", 0.5, 0.3731, 0.25], ["Se", "2f", 0.5, 0.8769, 0.25]], "relaxed_in": "r²SCAN+rVV10", "starting_structure": "a calculated one from the Alexandria database"}, "values": {"electron_mass_mₑ": 0.39, "electron_masses_by_direction_mₑ": {"at 3° from [101]": 0.38, "along b": 0.39, "at 3° from [10−1]": 0.4}, "electron_density_of_states_mass_mₑ": 0.91, "effective_density_of_conduction_states_at_300_K_per_cm3": 2.2e+19, "conduction_bottom_at": "Γ", "distance_to_the_next_conduction_band_eV": 0.0, "hole_mass_mₑ": 0.82, "hole_masses_by_direction_mₑ": {"at 5° from c": 0.63, "at 5° from the normal to the bc plane": 0.92, "along b": 1.0}, "hole_density_of_states_mass_mₑ": 0.91, "effective_density_of_valence_states_at_300_K_per_cm3": 2.2e+19, "valence_top_at": "Γ", "distance_to_the_next_valence_band_eV": 0.01}, "ground_state": {"method": "r²SCAN+rVV10", "program": "dft", "energy_above_hull_meV_per_atom": 17, "magnetic_order": "none"}, "run_times": {"this_property": ["r²SCAN+rVV10 single point with band energies, 6 runs (16 atoms, 20 k-points): from 14 s (bands at 40 k-points) to 41 s (bands at 320 k-points) on 16 vCPUs (AMD EPYC), summing to 3.2 min.", "BoltzTraP2, band interpolation and Boltzmann transport (16 atoms, 7 bands, 793 irreducible k-points): 18 s on 4 vCPUs (AMD EPYC).", "Together these used 52 vCPU-minutes."]}}